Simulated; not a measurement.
{"formula": "MgGa2GeN4", "space_group": "I-42m", "property": "point defect", "of": {"defect": "Ge vacancy"}, "method": {"name": "r²SCAN supercell at one k-point, searched from several starting structures in PBEsol, corrected for its size, and set against HSE06's band edges", "program": "VASP 6.6.1, with our DFT code for the band edges and the permittivity, and pydefect 0.10.1 for the correction", "known_error": "This sort of defect wasn't checked systematically, but donors' levels deeper than 0.1 eV were 0.4 eV from measured ones on average, and anion vacancies' 0.6 eV; formation energies were 0.5 eV off for Schottky and Frenkel pairs, nearly all in halides, and a like calculation of neutral oxygen vacancies was 0.8 eV off."}, "notes": ["Charges from +4 to −4 were calculated, in a supercell of 80 atoms whose images lie 9.9 Å apart. There, at one mean-value k-point, away from Γ, VASP relaxed 58 defect structures with PBEsol, and then, with r²SCAN, the best at each charge that the defect held. A relaxation stops, often at its first step in the second functional, once it is predicted to gain under 4 meV more in the first or 8 meV in the second, and that gain is counted. One that runs out of steps may have up to 50 meV left. The size correction (after Kumagai and Oba) uses a static permittivity of 9.1 to 9.7 by axis.", "N₂ is taken as no richer than at 1000 K and 1 bar, and all else is at 0 K.", "The remaining notes are on the crystal's structure and ground state.", "The gap in r²SCAN is typically 20 to 30% too narrow, by our tests."], "caution": "Some of these results are doubtful; see the notes after them.", "values": {"host_band_gap_eV": 3.43, "stable_charges": [4, 3, 2, 1, 0, -1, -2, -3], "further_charges_may_be_stable": true, "transition_levels": [{"charges": "+4/+3", "above_valence_band_eV": 0.58, "below_conduction_band_eV": 2.85}, {"charges": "+3/+2", "above_valence_band_eV": 0.88, "below_conduction_band_eV": 2.55}, {"charges": "+2/+1", "above_valence_band_eV": 1.16, "below_conduction_band_eV": 2.26}, {"charges": "+1/0", "above_valence_band_eV": 2.0, "below_conduction_band_eV": 1.43}, {"charges": "0/-1", "above_valence_band_eV": 2.08, "below_conduction_band_eV": 1.35}, {"charges": "-1/-2", "above_valence_band_eV": 2.82, "below_conduction_band_eV": 0.61}, {"charges": "-2/-3", "above_valence_band_eV": 3.35, "below_conduction_band_eV": 0.08}], "formation_energy_with_fermi_level_at_valence_band_top_eV": {"+4": 3.32, "+3": 3.9, "+2": 4.78, "+1": 5.94, "0": 7.94, "-1": 10.02, "-2": 12.84, "-3": 16.19, "-4": 19.95}, "formation_energy_with_fermi_level_in_mid_gap_eV": 7.65, "growth_for_these_energies": {"favours_the_defect": "most", "chemical_potentials_from_elements_at_0_K_eV": {"Ge": -0.03}, "in_equilibrium_with": ["the phases into which the crystal would decompose, in its place", "N₂ gas at 1000 K and 1 bar", "solid MgGeN₂ from the Materials Project", "solid Mg₃N₂ from the Materials Project"]}, "opposite_growth": {"chemical_potentials_from_elements_at_0_K_eV": {"Ge": 0.0}, "in_equilibrium_with": ["the phases into which the crystal would decompose, in its place", "elemental Ge"], "adds_to_formation_energy_eV": 0.03}, "unpaired_electrons": {"+4": 0, "+3": 1, "+2": 0, "+1": 1, "0": 0, "-1": 3, "-2": 2, "-3": 1}, "capture_of_a_carrier": {"charge_before": 0, "captures": "hole", "zero_phonon_line_eV": 2.0, "relaxation_energy_eV": 0.69, "mean_phonon_energy_meV": 59, "huang_rhys_factor": 11.6, "classical_barrier_to_nonradiative_capture_eV": 0.63, "emission_peak_if_radiative_eV": 1.32, "emission_width_at_300_K_eV": 0.53}}, "structure": {"cell": {"a": 4.574, "c": 8.815}, "sites": [["Mg", "2a", 0, 0, 0], ["Ga", "4d", 0, 0.5, 0.25], ["Ge", "2b", 0, 0, 0.5], ["N", "8i", 0.2319, 0.2319, 0.3742]], "relaxed_in": "r²SCAN", "starting_structure": "a calculated one from the Alexandria database"}, "ground_state": {"method": "r²SCAN", "program": "our DFT code", "energy_above_hull_meV_per_atom": 24, "magnetic_order": "none"}, "notes_on_the_results": {"notes": ["Aligned by the mean electrostatic potential, HSE06's valence-band top lies 0.57 eV below r²SCAN's, and its conduction-band bottom 0.24 eV above r²SCAN's, whose gap is 2.62 eV with the supercell's settings. Unless it is said below, a deep level stays put while those edges move, so its depth changes by that edge's shift.", "At a charge of −3, with one unpaired electron and 83% of the atoms' spin on four N, its 4 nearest N (at first 1.87 Å away) move about 0.15 Å outwards. At a charge of −2, with two unpaired electrons and 83% of the atoms' spin on four N, its 4 nearest N (at first 1.87 Å away) move about 0.15 Å outwards. At a charge of −1, with three unpaired electrons and 84% of the atoms' spin on four N, its 4 nearest N (at first 1.87 Å away) move about 0.2 Å outwards. At a charge of 0, one N atom nearby moves 2.1 Å, into the empty site, and then has 3 N at 1.51 to 1.55 Å. At a charge of +1, with one unpaired electron and 51% of the atoms' spin on one N, one N atom nearby moves 2.3 Å, into the empty site, and then has 3 N at 1.44 Å.", "These energies put the crystal 24 meV per atom above its competing phases of other formulas, which is within the functional's error, so it is taken as level with them, which narrows the chemical potentials' range or fixes them.", "At a charge of 0 the defect can capture a hole from the valence-band top, which frees 2.00 eV. The atoms then move, by 1.4 amu^½ Å in mass-weighted distance, and give 0.69 eV to phonons, so the emission peaks at 1.32 eV. Of that relaxation, 0.15 eV is the correction for the cell's size, mostly for the ions' polarisation beyond it. The motion and its forces are only those within the cell. By the forces that set off that motion, the phonons' mean energy is 59 meV, and so the Huang–Rhys factor is 12. That makes the band 0.47 eV wide at half its height in the cold, and 0.53 eV at 300 K. The two states' parabolas cross 0.63 eV up, which is the classical barrier to capture without light. Any error in HSE06's gap passes into these energies. Stiff modes rule the phonons' mean energy, so the Huang–Rhys factor is a lower bound. In our tests in GaN, this method's emission peaks were 0.15 to 0.9 eV too low.", "At a charge of −2 or above, the vacancy's holes can bond the anions around it in many ways. So further starting structures brought those anions together, or moved one towards the empty site. The most promising new structures, if any, were also relaxed in r²SCAN, and count where it finds them clearly lower. A still lower one isn't ruled out. That near the conduction-band bottom, and at so high a charge, (−2/−3) may not lie in the gap at all, given the error of the correction for the cell's size.", "With the Fermi level at the conduction-band bottom, Ga on Ge's site and a distant vacancy of Ga together cost 3.2 eV less, so there this vacancy may turn into such a pair.", "At a charge of −4, where it isn't stable, the last carriers may be the band's own, which only so small a cell holds near the defect. The size correction reaches 4.4 eV, so the energy at a charge of +4, −3 and −4 is less sure. The level (−2/−3) lies inside r²SCAN's own conduction band, and would leave the gap if it moved with that edge to HSE06's. The charge 0 is stable by only 0.04 eV, which is within this method's error, so it may not be stable at all. Its structure at a charge of +4, +3 and +2 isn't described here, and may differ by bonds that are broken or made. Each charge's spin was chosen at a k-point that splits degenerate levels, and in PBEsol unless another came close there, so a higher one may be the true one. At a charge of 0 and +1 it has in effect become N on Ge's site beside a vacancy of N. No barrier to that change was calculated, so a plain vacancy may persist, with other levels. Only the nearest neighbours are listed, so longer bonds may be left out. HSE06 often makes so wide a gap too narrow, by a few tenths of an eV or, in the widest, by over 2 eV, so levels may lie further from one edge or both than is given, and one just inside the true gap may be missed. The edges' error also passes into the formation energies of charged states, and of those with a shallow or localised carrier."]}, "run_times": {"this_property": ["Our DFT code, r²SCAN single point (8 atoms, 5×5×5 k-mesh): 6 s on 4 vCPUs (AMD EPYC).", "Our DFT code, HSE06 single point with band energies (8 atoms, 5×5×5 k-mesh, bands at 1 k-point): 22 s on 16 vCPUs (AMD EPYC).", "Our DFT code, r²SCAN single point with band energies (8 atoms, 245 k-points, bands at 4 k-points): 7 s on 4 vCPUs (AMD EPYC).", "Our DFT code, r²SCAN DFPT Γ-point phonons, permittivity and Born charges with their ground state (8 atoms, 147 k-points, further k-points of its own for the field's response): 18 s on 16 vCPUs (AMD EPYC).", "pydefect, finite-size charge corrections, 64 runs: 2 to 4 s each on 4 vCPUs, summing to 2.8 min.", "Its runs, timed or not, include those on the perfect crystal, and any on an element, but not those behind its hull of competing phases."]}}